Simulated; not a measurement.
{"formula": "InAlS2", "space_group": "C2/c", "property": "Seebeck coefficient against doping and temperature", "of": {"carriers": "holes"}, "method": {"name": "Boltzmann equation at a constant relaxation time, on HSE06's bands with spin–orbit coupling, as our own script fitted them to its levels and r²SCAN's", "program": "The DFT code and BoltzTraP2 26.3.1", "known_error": "In our tests on 16 doped crystals with gaps under 1 eV in r²SCAN, it missed 66 measured coefficients by 20 μV/K in the median, and nine in ten by under 70."}, "notes": ["BoltzTraP2 interpolated the bands from 660 k-points that symmetry leaves distinct, and misses further points near the edges by about 1 meV.", "Each mass is that of one parabolic band with as many holes and the same conductivity or Seebeck coefficient. Those are of the holes alone, and count the undoped crystal's own among them.", "The values without an axis are for grains of all orientations side by side. In so low a symmetry the axes are the conductivity's principal ones, which are found anew at each doping and temperature.", "While one sign of carrier conducts, the coefficient depends on how the relaxation time changes with energy, and not on its length. The second set of values has scattering in proportion to the density of states, which in doped crystals missed measurements by more, nearly always falling short, and sometimes had the wrong sign.", "The highest power factor is sought among the dopings of 10¹⁷ to 10²¹ per cm³ that give the coefficient the carriers' own sign, and leave the Fermi level within 0.5 eV of the gap.", "Doping only moves the Fermi level in the static crystal's bands, which is crude at 10²¹ per cm³. Phonon drag and polarons are left out, and whether the crystal can be so doped or so heated isn't calculated."], "caution": "Some of these results are doubtful; see the notes after them.", "structure": {"cell": {"a": 9.876, "b": 8.133, "c": 5.87, "beta": 126.24}, "sites": [["In", "4e", 0, 0.0687, 0.25], ["Al", "4e", 0, 0.5109, 0.25], ["S", "8f", 0.1513, 0.3492, 0.64]], "relaxed_in": "r²SCAN+rVV10", "starting_structure": "a calculated one from the Alexandria database"}, "values": {"net_doping_per_cm3": [1e+18, 1e+19, 1e+20, 1e+21], "seebeck_coefficient_microvolt_per_K": {"300 K": [573, 376, 186, 48], "600 K": [655, 457, 262, 89], "900 K": [546, 499, 304, 118]}, "seebeck_coefficient_with_scattering_by_density_of_states_microvolt_per_K": {"300 K": [521, 325, 144, 22], "600 K": [607, 412, 218, 60], "900 K": [-215, 434, 266, 94]}, "seebeck_coefficient_by_axis_microvolt_per_K": {"best conducting": {"300 K": [570, 372, 184, 46], "600 K": [651, 453, 258, 84], "900 K": [540, 493, 298, 111]}, "second": {"300 K": [582, 384, 192, 50], "600 K": [660, 462, 267, 96], "900 K": [579, 508, 313, 130]}, "third": {"300 K": [589, 391, 202, 63], "600 K": [680, 482, 287, 113], "900 K": [551, 529, 334, 148]}}, "conductivity_over_relaxation_time_1e18_per_ohm_m_s": {"300 K": [0.083, 0.82, 7.9, 58], "600 K": [0.069, 0.69, 6.7, 54], "900 K": [0.07, 0.6, 5.8, 49]}, "conductivity_over_relaxation_time_by_axis_1e18_per_ohm_m_s": {"best conducting": {"300 K": [0.19, 1.9, 18, 130], "600 K": [0.16, 1.6, 15, 120], "900 K": [0.16, 1.3, 13, 110]}, "second": {"300 K": [0.032, 0.32, 3.2, 24], "600 K": [0.028, 0.28, 2.8, 23], "900 K": [0.029, 0.25, 2.5, 21]}, "third": {"300 K": [0.021, 0.21, 2.1, 20], "600 K": [0.021, 0.21, 2.1, 20], "900 K": [0.024, 0.2, 2.0, 20]}}, "undoped_seebeck_coefficient_microvolt_per_K": {"600 K": -197, "900 K": -151}, "undoped_seebeck_coefficient_with_scattering_by_density_of_states_microvolt_per_K": {"600 K": -748, "900 K": -504}, "undoped_seebeck_coefficient_by_axis_microvolt_per_K": {"best conducting": {"600 K": -195, "900 K": -161}, "second": {"600 K": -125, "900 K": -158}, "third": {"600 K": -286, "900 K": -82}}, "undoped_conductivity_over_relaxation_time_1e18_per_ohm_m_s": {"600 K": 0.0014, "900 K": 0.046}, "undoped_conductivity_over_relaxation_time_by_axis_1e18_per_ohm_m_s": {"best conducting": {"600 K": 0.0031, "900 K": 0.1}, "second": {"600 K": 0.0005, "900 K": 0.017}, "third": {"600 K": 0.00049, "900 K": 0.017}}, "undoped_carriers_of_each_sign_per_cm3": {"600 K": 6600000000000000.0, "900 K": 2.5e+17}, "fermi_level_below_the_valence_band_top_eV": {"300 K": [-0.11, -0.05, 0.02, 0.17], "600 K": [-0.28, -0.16, -0.03, 0.15], "900 K": [-0.46, -0.29, -0.1, 0.13]}, "conductivity_mass_in_electron_masses": {"300 K": [0.34, 0.34, 0.36, 0.48], "600 K": [0.41, 0.41, 0.42, 0.53], "900 K": [0.47, 0.47, 0.48, 0.58]}, "seebeck_mass_in_electron_masses": {"300 K": [1.9, 1.9, 1.8, 1.6], "600 K": [1.8, 1.8, 1.7, 1.6], "900 K": [1.6, 1.6, 1.6, 1.5]}, "highest_power_factor_over_relaxation_time_1e10_W_per_m_K2_s": {"300 K": 28, "600 K": 58, "900 K": 79}, "doping_at_that_power_factor_per_cm3": {"300 K": 1e+20, "600 K": 3e+20, "900 K": 5e+20}, "seebeck_coefficient_at_that_power_factor_microvolt_per_K": {"300 K": 158, "600 K": 167, "900 K": 175}, "gap_of_these_bands_eV": 0.92}, "ground_state": {"method": "r²SCAN+rVV10", "program": "dft", "energy_above_hull_meV_per_atom": 62, "magnetic_order": "none"}, "notes_on_the_results": {"notes": ["The bands are r²SCAN's, corrected by a fit to HSE06's own levels at 62 k-points. Near the edges the fit misses a point that is left out of it by about 2 meV, on average.", "The bands have a gap of 0.92 eV, against a gap of 0.68 eV in r²SCAN with spin–orbit coupling.", "Within 0.3 eV of their top, the valence bands have maxima at a point near k = (0.35, 0.62, −0.01) (2 valleys), at the zone-boundary point k = (0.5, 0.5, 0) (one valley) and at a point near k = (0.36, 0, −0.35) (2 valleys, 0.01 eV lower). Here k is in the reciprocal axes of the conventional cell. Valleys with a barrier of under 15 meV between them count as one.", "The undoped crystal's own electrons and holes change the coefficient by 10 μV/K or more up to 10¹⁸ per cm³ at 900 K, and the second set's often at heavier doping and lower temperature too. Those values hang on the gap, and on giving electrons and holes the same relaxation time.", "The undoped values hang on the gap, and the coefficient above all on the assumption that electrons and holes have the same relaxation time. At 600 K they hold only for a perfect crystal, since a real one's defects can outnumber so few carriers. At 300 K the gap is too wide for the sums to give them.", "The remaining notes are on the crystal's structure and ground state.", "The crystal's relaxation began in space group P-1 with 8 atoms in the primitive cell, and ended within 0.03 Å of the higher symmetry of space group C2/c.", "The crystal lies 62 meV per atom above another structure of this formula, one from OQMD in space group I4/mcm.", "At its size, the gap in r²SCAN+rVV10 is typically 20 to 40% too narrow, by our tests, and can be under half the real one."]}, "run_times": {"this_property": ["r²SCAN single point (8 atoms, 4×4×4 k-mesh): 7 s on 4 vCPUs (Intel Xeon).", "r²SCAN single point (8 atoms, 252 k-points): 7 s on 16 vCPUs (AMD EPYC).", "r²SCAN single point with band energies, 2 runs (8 atoms, 150 k-points): 7 s (bands at 83 k-points) and 10 s (bands at 422 k-points) on 16 vCPUs (AMD EPYC).", "r²SCAN single point with band energies (8 atoms, 150 k-points, bands at 30 k-points): 11 s on 4 vCPUs (AMD EPYC).", "r²SCAN+SOC single point with band energies, 8 runs (8 atoms, 120 k-points): from 12 s (bands at 135 k-points) to 42 s (bands at 11 k-points) on 16 vCPUs, summing to 2.8 min.", "Gaussian-process model of a hybrid's correction to the bands, 3 runs: 1 to 2 s each on 4 vCPUs (Intel Xeon), summing to 5 s.", "HSE06+SOC single point with band energies, 2 runs (8 atoms, 48 k-points, light settings): 1.8 min (bands at 20 k-points) and 2.1 min (bands at 16 k-points) on 16 vCPUs (Intel Xeon).", "BoltzTraP2, band interpolation and Boltzmann transport (8 atoms, 3 bands, 660 irreducible k-points): 8 s on 4 vCPUs (Intel Xeon).", "BoltzTraP2, band interpolation and search for valleys (8 atoms, 3 bands, 660 irreducible k-points): 7 s on 4 vCPUs (Intel Xeon).", "Together these used 1.9 vCPU-hours."]}}